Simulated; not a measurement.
{"material": "amorphous Sc₀.₆Hf₀.₄O₁.₇ on GaN", "family": "amorphous insulators on GaN and silicon carbide", "design": {"channel": "GaN", "host": "Sc", "guest": "Hf", "share": 0.4, "nitrogen": 0}, "what": "one periodic stack of amorphous Sc₀.₆Hf₀.₄O₁.₇ and GaN(0001), with two interfaces", "formula": "Ga120Hf16Sc24H18N120O77", "method": "Quenched from the melt with the learned potential PET-MAD, and partly relaxed in r²SCAN with the channel's inner planes held. The barriers use this stack's line-up, HSE06 edges for the channel, and dielectric-dependent PBE0 edges for the vibrating glass. The channel is two mirrored halves, whose backs are capped with hydrogen and face each other across a gap.", "check_against_measurements": {"summary": "Barriers for holes were compared with 18 photoemission values from three groups, mostly of simple oxides on GaN. A change of insulator within one group's values was 0.63 eV off, against 1.03 eV for predicting no change, but among the metal oxides alone it was hardly better than predicting no change. Barriers for electrons failed the same check (1.6 eV off, no better than no change), and oxynitrides, the interface's own dipole and the other properties are unchecked.", "properties": {"barrier for holes": {"bar": "missed, with an error in a change of 0.63 eV, where 0.5 was allowed and predicting no change gives 1.03", "least_change_taken_as_resolved": "0.65 eV"}}, "failed": {"barrier for electrons": "an error in a change of 1.63 eV, against a bar of 0.50 and 1.60 for predicting no change"}}, "caveats": ["The hybrid's gaps of these glasses can miss those of real films by about 2 eV either way. Silica's is 9.9 eV against a measured 8.9 (Afanas'ev and Stesmans, 2000), and MgO's barriers on GaN are 2.3 eV for holes and 0.1 for electrons, against a measured 1.2 and 2.8 (Supardan and colleagues, 2019)."], "caution": "Some of these results are doubtful; see the notes after them.", "quench_ps": 13.8, "barriers_ev": {"electrons": 1.758, "holes": 1.19}, "r2scan_gap_at_one_k_point_ev": 2.166, "largest_force_left_ev_angstrom": 0.07, "structure_from_learned_potential": {"lattice_angstrom": [[9.567, 5.524, 0.0], [-9.567, 5.524, 0.0], [0.0, 0.0, 47.256]], "sites_fractional": [["Ga", 0.0054, 0.5028, 0.5908], ["Ga", 0.1696, 0.8324, 0.5931], ["Ga", 0.0, 0.9974, 0.5939], ["Ga", 0.1672, 0.3329, 0.5929], ["Ga", 0.3358, 0.668, 0.5936], ["Ga", 0.3361, 0.1686, 0.5931], ["Ga", 0.4992, 0.497, 0.593], ["Ga", 0.6694, 0.8318, 0.5939], ["Ga", 0.505, 0.0011, 0.5942], ["Ga", 0.6692, 0.3334, 0.594], ["Ga", 0.8369, 0.663, 0.5944], ["Ga", 0.831, 0.1635, 0.5928], ["N", 0.1726, 0.67, 0.5789], ["N", 0.3372, 0.001, 0.5807], ["N", 0.1663, 0.165, 0.5804], ["N", 0.3328, 0.4999, 0.5798], ["N", 0.5054, 0.8352, 0.5802], ["N", 0.5017, 0.3333, 0.5797], ["N", 0.6691, 0.6645, 0.581], ["N", 0.8346, 0.9982, 0.5804], ["N", 0.6676, 0.1659, 0.5796], ["N", 0.8352, 0.499, 0.5798], ["N", 0.0018, 0.8315, 0.5802], ["N", 0.9993, 0.3302, 0.5799], ["Ga", 0.168, 0.6676, 0.5381], ["Ga", 0.3342, 0.0002, 0.539], ["Ga", 0.1665, 0.1662, 0.5389], ["Ga", 0.3333, 0.5003, 0.5387], ["Ga", 0.501, 0.8339, 0.5389], ["Ga", 0.5004, 0.3334, 0.5386], ["Ga", 0.6672, 0.6665, 0.5392], ["Ga", 0.8334, 0.9996, 0.5389], ["Ga", 0.6665, 0.1665, 0.5387], ["Ga", 0.8329, 0.4999, 0.5386], ["Ga", 0.0, 0.8328, 0.5389], ["Ga", 0.9997, 0.3324, 0.5385], ["N", 0.0, 0.5, 0.5252], ["N", 0.1667, 0.8333, 0.5252], ["N", 0.0, 0.0, 0.5252], ["N", 0.1667, 0.3333, 0.5252], ["N", 0.3333, 0.6667, 0.5252], ["N", 0.3333, 0.1667, 0.5252], ["N", 0.5, 0.5, 0.5252], ["N", 0.6667, 0.8333, 0.5252], ["N", 0.5, 0.0, 0.5252], ["N", 0.6667, 0.3333, 0.5252], ["N", 0.8333, 0.6667, 0.5252], ["N", 0.8333, 0.1667, 0.5252], ["Ga", 0.0, 0.5, 0.4838], ["Ga", 0.1667, 0.8333, 0.4838], ["Ga", 0.0, 0.0, 0.4838], ["Ga", 0.1667, 0.3333, 0.4838], ["Ga", 0.3333, 0.6667, 0.4838], ["Ga", 0.3333, 0.1667, 0.4838], ["Ga", 0.5, 0.5, 0.4838], ["Ga", 0.6667, 0.8333, 0.4838], ["Ga", 0.5, 0.0, 0.4838], ["Ga", 0.6667, 0.3333, 0.4838], ["Ga", 0.8333, 0.6667, 0.4838], ["Ga", 0.8333, 0.1667, 0.4838], ["N", 0.1667, 0.6667, 0.4703], ["N", 0.3333, 1.0, 0.4703], ["N", 0.1667, 0.1667, 0.4703], ["N", 0.3333, 0.5, 0.4703], ["N", 0.5, 0.8333, 0.4703], ["N", 0.5, 0.3333, 0.4703], ["N", 0.6667, 0.6667, 0.4703], ["N", 0.8333, 1.0, 0.4703], ["N", 0.6667, 0.1667, 0.4703], ["N", 0.8333, 0.5, 0.4703], ["N", 0.0, 0.8333, 0.4703], ["N", 1.0, 0.3333, 0.4703], ["Ga", 0.1667, 0.6667, 0.4289], ["Ga", 0.3333, 1.0, 0.4289], ["Ga", 0.1667, 0.1667, 0.4289], ["Ga", 0.3333, 0.5, 0.4289], ["Ga", 0.5, 0.8333, 0.4289], ["Ga", 0.5, 0.3333, 0.4289], ["Ga", 0.6667, 0.6667, 0.4289], ["Ga", 0.8333, 1.0, 0.4289], ["Ga", 0.6667, 0.1667, 0.4289], ["Ga", 0.8333, 0.5, 0.4289], ["Ga", 0.0, 0.8333, 0.4289], ["Ga", 1.0, 0.3333, 0.4289], ["N", 0.0, 0.5, 0.4153], ["N", 0.1667, 0.8333, 0.4153], ["N", 0.0, 0.0, 0.4153], ["N", 0.1667, 0.3333, 0.4153], ["N", 0.3333, 0.6667, 0.4153], ["N", 0.3333, 0.1667, 0.4153], ["N", 0.5, 0.5, 0.4153], ["N", 0.6667, 0.8333, 0.4153], ["N", 0.5, 0.0, 0.4153], ["N", 0.6667, 0.3333, 0.4153], ["N", 0.8333, 0.6667, 0.4153], ["N", 0.8333, 0.1667, 0.4153], ["Ga", 0.0, 0.5, 0.3739], ["Ga", 0.1667, 0.8333, 0.3739], ["Ga", 0.0, 0.0, 0.3739], ["Ga", 0.1667, 0.3333, 0.3739], ["Ga", 0.3333, 0.6667, 0.3739], ["Ga", 0.3333, 0.1667, 0.3739], ["Ga", 0.5, 0.5, 0.3739], ["Ga", 0.6667, 0.8333, 0.3739], ["Ga", 0.5, 0.0, 0.3739], ["Ga", 0.6667, 0.3333, 0.3739], ["Ga", 0.8333, 0.6667, 0.3739], ["Ga", 0.8333, 0.1667, 0.3739], ["N", 0.1667, 0.6667, 0.3603], ["N", 0.3333, 1.0, 0.3603], ["N", 0.1667, 0.1667, 0.3603], ["N", 0.3333, 0.5, 0.3603], ["N", 0.5, 0.8333, 0.3603], ["N", 0.5, 0.3333, 0.3603], ["N", 0.6667, 0.6667, 0.3603], ["N", 0.8333, 1.0, 0.3603], ["N", 0.6667, 0.1667, 0.3603], ["N", 0.8333, 0.5, 0.3603], ["N", 0.0, 0.8333, 0.3603], ["N", 1.0, 0.3333, 0.3603], ["H", 0.3333, 1.0, 0.3388], ["H", 0.1667, 0.1667, 0.3388], ["H", 0.3333, 0.5, 0.3388], ["H", 0.5, 0.8333, 0.3388], ["H", 0.6667, 0.6667, 0.3388], ["H", 0.6667, 0.1667, 0.3388], ["H", 0.8333, 0.5, 0.3388], ["H", 0.0, 0.8333, 0.3388], ["H", 1.0, 0.3333, 0.3388], ["Ga", 0.9973, 0.4941, 0.0013], ["Ga", 0.1627, 0.8272, 0.998], ["Ga", 0.9967, 0.9959, 0.9992], ["Ga", 0.1602, 0.3274, 0.9989], ["Ga", 0.3276, 0.6609, 0.0004], ["Ga", 0.3289, 0.1628, 0.9993], ["Ga", 0.4987, 0.4954, 0.0018], ["Ga", 0.6627, 0.8308, 0.0002], ["Ga", 0.4959, 0.9942, 0.0005], ["Ga", 0.6625, 0.3272, 0.9991], ["Ga", 0.8349, 0.6637, 0.9996], ["Ga", 0.8295, 0.1634, 0.9996], ["N", 0.1633, 0.662, 0.014], ["N", 0.3287, 0.9952, 0.0124], ["N", 0.1635, 0.1644, 0.0135], ["N", 0.3292, 0.4935, 0.0131], ["N", 0.4952, 0.8276, 0.014], ["N", 0.4976, 0.3282, 0.0137], ["N", 0.6669, 0.6643, 0.0132], ["N", 0.8295, 0.9972, 0.013], ["N", 0.6627, 0.162, 0.0137], ["N", 0.8284, 0.4943, 0.0132], ["N", 0.9982, 0.8304, 0.0132], ["N", 0.9966, 0.3272, 0.0138], ["Ga", 0.1665, 0.6667, 0.0549], ["Ga", 0.3324, 0.9993, 0.0543], ["Ga", 0.1664, 0.1666, 0.0545], ["Ga", 0.3322, 0.4989, 0.0547], ["Ga", 0.4995, 0.8326, 0.055], ["Ga", 0.4998, 0.3321, 0.0549], ["Ga", 0.6674, 0.6668, 0.0548], ["Ga", 0.8333, 1.0, 0.0545], ["Ga", 0.6665, 0.1663, 0.0548], ["Ga", 0.8323, 0.4992, 0.0547], ["Ga", 0.0002, 0.8333, 0.0544], ["Ga", 0.9999, 0.3323, 0.055], ["N", 0.0, 0.5, 0.0685], ["N", 0.1667, 0.8333, 0.0685], ["N", 0.0, 0.0, 0.0685], ["N", 0.1667, 0.3333, 0.0685], ["N", 0.3333, 0.6667, 0.0685], ["N", 0.3333, 0.1667, 0.0685], ["N", 0.5, 0.5, 0.0685], ["N", 0.6667, 0.8333, 0.0685], ["N", 0.5, 0.0, 0.0685], ["N", 0.6667, 0.3333, 0.0685], ["N", 0.8333, 0.6667, 0.0685], ["N", 0.8333, 0.1667, 0.0685], ["Ga", 0.0, 0.5, 0.1099], ["Ga", 0.1667, 0.8333, 0.1099], ["Ga", 0.0, 0.0, 0.1099], ["Ga", 0.1667, 0.3333, 0.1099], ["Ga", 0.3333, 0.6667, 0.1099], ["Ga", 0.3333, 0.1667, 0.1099], ["Ga", 0.5, 0.5, 0.1099], ["Ga", 0.6667, 0.8333, 0.1099], ["Ga", 0.5, 0.0, 0.1099], ["Ga", 0.6667, 0.3333, 0.1099], ["Ga", 0.8333, 0.6667, 0.1099], ["Ga", 0.8333, 0.1667, 0.1099], ["N", 0.1667, 0.6667, 0.1235], ["N", 0.3333, 1.0, 0.1235], ["N", 0.1667, 0.1667, 0.1235], ["N", 0.3333, 0.5, 0.1235], ["N", 0.5, 0.8333, 0.1235], ["N", 0.5, 0.3333, 0.1235], ["N", 0.6667, 0.6667, 0.1235], ["N", 0.8333, 1.0, 0.1235], ["N", 0.6667, 0.1667, 0.1235], ["N", 0.8333, 0.5, 0.1235], ["N", 0.0, 0.8333, 0.1235], ["N", 1.0, 0.3333, 0.1235], ["Ga", 0.1667, 0.6667, 0.1649], ["Ga", 0.3333, 1.0, 0.1649], ["Ga", 0.1667, 0.1667, 0.1649], ["Ga", 0.3333, 0.5, 0.1649], ["Ga", 0.5, 0.8333, 0.1649], ["Ga", 0.5, 0.3333, 0.1649], ["Ga", 0.6667, 0.6667, 0.1649], ["Ga", 0.8333, 1.0, 0.1649], ["Ga", 0.6667, 0.1667, 0.1649], ["Ga", 0.8333, 0.5, 0.1649], ["Ga", 0.0, 0.8333, 0.1649], ["Ga", 1.0, 0.3333, 0.1649], ["N", 0.0, 0.5, 0.1784], ["N", 0.1667, 0.8333, 0.1784], ["N", 0.0, 0.0, 0.1784], ["N", 0.1667, 0.3333, 0.1784], ["N", 0.3333, 0.6667, 0.1784], ["N", 0.3333, 0.1667, 0.1784], ["N", 0.5, 0.5, 0.1784], ["N", 0.6667, 0.8333, 0.1784], ["N", 0.5, 0.0, 0.1784], ["N", 0.6667, 0.3333, 0.1784], ["N", 0.8333, 0.6667, 0.1784], ["N", 0.8333, 0.1667, 0.1784], ["Ga", 0.0, 0.5, 0.2198], ["Ga", 0.1667, 0.8333, 0.2198], ["Ga", 0.0, 0.0, 0.2198], ["Ga", 0.1667, 0.3333, 0.2198], ["Ga", 0.3333, 0.6667, 0.2198], ["Ga", 0.3333, 0.1667, 0.2198], ["Ga", 0.5, 0.5, 0.2198], ["Ga", 0.6667, 0.8333, 0.2198], ["Ga", 0.5, 0.0, 0.2198], ["Ga", 0.6667, 0.3333, 0.2198], ["Ga", 0.8333, 0.6667, 0.2198], ["Ga", 0.8333, 0.1667, 0.2198], ["N", 0.1667, 0.6667, 0.2334], ["N", 0.3333, 1.0, 0.2334], ["N", 0.1667, 0.1667, 0.2334], ["N", 0.3333, 0.5, 0.2334], ["N", 0.5, 0.8333, 0.2334], ["N", 0.5, 0.3333, 0.2334], ["N", 0.6667, 0.6667, 0.2334], ["N", 0.8333, 1.0, 0.2334], ["N", 0.6667, 0.1667, 0.2334], ["N", 0.8333, 0.5, 0.2334], ["N", 0.0, 0.8333, 0.2334], ["N", 1.0, 0.3333, 0.2334], ["H", 0.3333, 1.0, 0.255], ["H", 0.1667, 0.1667, 0.255], ["H", 0.3333, 0.5, 0.255], ["H", 0.5, 0.8333, 0.255], ["H", 0.6667, 0.6667, 0.255], ["H", 0.6667, 0.1667, 0.255], ["H", 0.8333, 0.5, 0.255], ["H", 0.0, 0.8333, 0.255], ["H", 1.0, 0.3333, 0.255], ["O", 0.0347, 0.5125, 0.629], ["O", 0.5175, 0.0072, 0.6341], ["O", 0.6887, 0.6303, 0.7416], ["Hf", 0.8947, 0.1324, 0.8261], ["O", 0.8353, 0.0133, 0.8608], ["Sc", 0.4735, 0.5214, 0.7596], ["O", 0.8341, 0.6563, 0.9594], ["O", 0.6368, 0.5037, 0.9137], ["Hf", 0.6508, 0.1482, 0.9367], ["O", 0.76, 0.4792, 0.8614], ["O", 0.6348, 0.2971, 0.9599], ["O", 0.5904, 0.5683, 0.8445], ["Hf", 0.4668, 0.8092, 0.9356], ["O", 0.0077, 0.0104, 0.9612], ["Hf", 0.3218, 0.3416, 0.6575], ["O", 0.5446, 0.2264, 0.8185], ["Hf", 0.8223, 0.9929, 0.9011], ["O", 0.5119, 0.4226, 0.7899], ["Sc", 0.0903, 0.0054, 0.7696], ["O", 0.475, 0.3182, 0.6805], ["Sc", 0.2975, 0.6336, 0.7073], ["O", 0.7998, 0.2499, 0.9069], ["O", 0.9261, 0.4453, 0.6758], ["O", 0.6599, 0.3191, 0.6317], ["O", 0.1784, 0.8324, 0.6327], ["O", 0.324, 0.1795, 0.9607], ["O", 0.8831, 0.3035, 0.8401], ["Sc", 0.4137, 0.7852, 0.7635], ["O", 0.4707, 0.4904, 0.6317], ["O", 0.6456, 0.8115, 0.9612], ["O", 0.3176, 0.9801, 0.8554], ["O", 0.1851, 0.1613, 0.6814], ["O", 0.3645, 0.6979, 0.6318], ["Sc", 0.8234, 0.3277, 0.7944], ["Hf", 0.3873, 0.0287, 0.8169], ["Hf", 0.3245, 0.992, 0.8969], ["O", 0.2807, 0.7724, 0.7355], ["O", 0.814, 0.9501, 0.6863], ["O", 0.3243, 0.3273, 0.9175], ["Hf", 0.1521, 0.1428, 0.9354], ["O", 0.1907, 0.7051, 0.6823], ["Sc", 0.4986, 0.663, 0.6552], ["O", 0.9962, 0.1626, 0.9137], ["O", 0.9844, 0.2819, 0.7914], ["O", 0.1282, 0.4719, 0.7224], ["Sc", 0.6794, 0.0014, 0.661], ["Sc", 0.1709, 0.996, 0.6545], ["O", 0.742, 0.0795, 0.8007], ["Hf", 0.6852, 0.8037, 0.7203], ["Sc", 0.9768, 0.332, 0.9348], ["Sc", 0.015, 0.6412, 0.6578], ["O", 0.1666, 0.0106, 0.9086], ["O", 0.8547, 0.6648, 0.634], ["Hf", 0.6345, 0.1328, 0.7295], ["Hf", 0.015, 0.1014, 0.7096], ["O", 0.0114, 0.8283, 0.6787], ["O", 0.4404, 0.1031, 0.736], ["Hf", 0.6323, 0.4387, 0.8245], ["Sc", 0.4909, 0.321, 0.9346], ["O", 0.4919, 0.655, 0.9182], ["Hf", 0.9841, 0.3291, 0.6515], ["Sc", 0.3488, 0.8437, 0.6571], ["O", 0.3358, 0.8323, 0.9105], ["Sc", 0.6979, 0.6084, 0.8783], ["Sc", 0.1204, 0.4066, 0.7628], ["Sc", 0.5296, 0.1862, 0.6571], ["O", 0.1508, 0.3323, 0.9583], ["O", 0.8724, 0.9419, 0.739], ["O", 0.3316, 0.6503, 0.9612], ["O", 0.9529, 0.4691, 0.763], ["O", 0.0373, 0.8044, 0.7631], ["O", 0.7969, 0.506, 0.7996], ["O", 0.5044, 0.8204, 0.6796], ["O", 0.9864, 0.4795, 0.9625], ["O", 0.6559, 0.2349, 0.7679], ["Hf", 0.9226, 0.4204, 0.7181], ["O", 0.5095, 0.9818, 0.9613], ["O", 0.6397, 0.1244, 0.6854], ["O", 0.6826, 0.8281, 0.6342], ["O", 0.4092, 0.89, 0.7965], ["O", 0.3159, 0.5538, 0.7729], ["O", 0.4964, 0.1595, 0.9117], ["O", 0.9924, 0.9717, 0.6331], ["O", 0.1565, 0.3278, 0.633], ["O", 0.0093, 0.5072, 0.907], ["O", 0.7086, 0.3604, 0.7173], ["O", 0.0828, 0.2019, 0.7465], ["Sc", 0.3379, 0.1559, 0.7096], ["O", 0.6722, 0.6712, 0.6848], ["Sc", 0.4796, 0.2427, 0.7701], ["Sc", 0.8573, 0.0851, 0.7657], ["O", 0.8297, 0.1605, 0.6329], ["O", 0.9643, 0.0343, 0.7968], ["O", 0.6422, 0.9724, 0.9144], ["O", 0.3353, 0.0156, 0.6781], ["O", 0.9949, 0.242, 0.6863], ["Sc", 0.1234, 0.8074, 0.7216], ["Hf", 0.6771, 0.6698, 0.94], ["Hf", 0.8422, 0.8106, 0.6578], ["O", 0.2875, 0.0837, 0.7885], ["O", 0.6282, 0.9482, 0.7421], ["O", 0.1469, 0.0132, 0.7261], ["O", 0.5063, 0.4954, 0.9616], ["O", 0.3471, 0.5071, 0.6798], ["O", 0.8477, 0.2167, 0.7343], ["Sc", 0.8697, 0.3933, 0.8765], ["O", 0.9466, 0.6202, 0.7204], ["O", 0.7861, 0.7926, 0.9049], ["Sc", 0.3419, 0.4875, 0.9398], ["O", 0.4813, 0.6794, 0.7319], ["Sc", 0.8798, 0.6145, 0.7618], ["Sc", 0.6199, 0.4704, 0.7085], ["Sc", 0.0059, 0.638, 0.9405], ["O", 0.8216, 0.1833, 0.9604], ["O", 0.4442, 0.3553, 0.7355], ["O", 0.3295, 0.1741, 0.6326], ["O", 0.1462, 0.7921, 0.9603]]}, "structure_after_r2scan": {"lattice_angstrom": [[9.567, 5.524, 0.0], [-9.567, 5.524, 0.0], [0.0, 0.0, 47.256]], "sites_fractional": [["Ga", 0.0063, 0.5059, 0.5911], ["Ga", 0.1706, 0.8357, 0.5934], ["Ga", 0.0009, 0.0001, 0.5941], ["Ga", 0.1678, 0.3358, 0.5933], ["Ga", 0.3367, 0.6713, 0.5941], ["Ga", 0.3372, 0.1719, 0.5935], ["Ga", 0.5002, 0.5003, 0.5933], ["Ga", 0.6703, 0.835, 0.5942], ["Ga", 0.5059, 0.0043, 0.5945], ["Ga", 0.6699, 0.3362, 0.5942], ["Ga", 0.8375, 0.6659, 0.5947], ["Ga", 0.832, 0.1667, 0.5932], ["N", 0.1735, 0.673, 0.5791], ["N", 0.3382, 0.0042, 0.5809], ["N", 0.1671, 0.1679, 0.5806], ["N", 0.3335, 0.5028, 0.5801], ["N", 0.5061, 0.8379, 0.5804], ["N", 0.5026, 0.3365, 0.5798], ["N", 0.6702, 0.6677, 0.5813], ["N", 0.8355, 0.0014, 0.5806], ["N", 0.6687, 0.1687, 0.5798], ["N", 0.8362, 0.5021, 0.5799], ["N", 0.0025, 0.8341, 0.5804], ["N", 0.0002, 0.3331, 0.5801], ["Ga", 0.1683, 0.6681, 0.5383], ["Ga", 0.3344, 0.0006, 0.5392], ["Ga", 0.1666, 0.1666, 0.539], ["Ga", 0.3332, 0.5006, 0.5389], ["Ga", 0.501, 0.8343, 0.5391], ["Ga", 0.5004, 0.3337, 0.5388], ["Ga", 0.6674, 0.6668, 0.5393], ["Ga", 0.8336, 0.0, 0.539], ["Ga", 0.6666, 0.1668, 0.5388], ["Ga", 0.833, 0.5002, 0.5388], ["Ga", 0.0002, 0.8331, 0.5391], ["Ga", 0.9999, 0.3328, 0.5386], ["N", 0.0, 0.5, 0.5252], ["N", 0.1667, 0.8333, 0.5252], ["N", 0.0, 0.0, 0.5252], ["N", 0.1667, 0.3333, 0.5252], ["N", 0.3333, 0.6667, 0.5252], ["N", 0.3333, 0.1667, 0.5252], ["N", 0.5, 0.5, 0.5252], ["N", 0.6667, 0.8333, 0.5252], ["N", 0.5, 0.0, 0.5252], ["N", 0.6667, 0.3333, 0.5252], ["N", 0.8333, 0.6667, 0.5252], ["N", 0.8333, 0.1667, 0.5252], ["Ga", 0.0, 0.5, 0.4838], ["Ga", 0.1667, 0.8333, 0.4838], ["Ga", 0.0, 0.0, 0.4838], ["Ga", 0.1667, 0.3333, 0.4838], ["Ga", 0.3333, 0.6667, 0.4838], ["Ga", 0.3333, 0.1667, 0.4838], ["Ga", 0.5, 0.5, 0.4838], ["Ga", 0.6667, 0.8333, 0.4838], ["Ga", 0.5, 0.0, 0.4838], ["Ga", 0.6667, 0.3333, 0.4838], ["Ga", 0.8333, 0.6667, 0.4838], ["Ga", 0.8333, 0.1667, 0.4838], ["N", 0.1667, 0.6667, 0.4703], ["N", 0.3333, 1.0, 0.4703], ["N", 0.1667, 0.1667, 0.4703], ["N", 0.3333, 0.5, 0.4703], ["N", 0.5, 0.8333, 0.4703], ["N", 0.5, 0.3333, 0.4703], ["N", 0.6667, 0.6667, 0.4703], ["N", 0.8333, 1.0, 0.4703], ["N", 0.6667, 0.1667, 0.4703], ["N", 0.8333, 0.5, 0.4703], ["N", 0.0, 0.8333, 0.4703], ["N", 1.0, 0.3333, 0.4703], ["Ga", 0.1667, 0.6667, 0.4289], ["Ga", 0.3333, 1.0, 0.4289], ["Ga", 0.1667, 0.1667, 0.4289], ["Ga", 0.3333, 0.5, 0.4289], ["Ga", 0.5, 0.8333, 0.4289], ["Ga", 0.5, 0.3333, 0.4289], ["Ga", 0.6667, 0.6667, 0.4289], ["Ga", 0.8333, 1.0, 0.4289], ["Ga", 0.6667, 0.1667, 0.4289], ["Ga", 0.8333, 0.5, 0.4289], ["Ga", 0.0, 0.8333, 0.4289], ["Ga", 1.0, 0.3333, 0.4289], ["N", 0.0, 0.5, 0.4153], ["N", 0.1667, 0.8333, 0.4153], ["N", 0.0, 0.0, 0.4153], ["N", 0.1667, 0.3333, 0.4153], ["N", 0.3333, 0.6667, 0.4153], ["N", 0.3333, 0.1667, 0.4153], ["N", 0.5, 0.5, 0.4153], ["N", 0.6667, 0.8333, 0.4153], ["N", 0.5, 0.0, 0.4153], ["N", 0.6667, 0.3333, 0.4153], ["N", 0.8333, 0.6667, 0.4153], ["N", 0.8333, 0.1667, 0.4153], ["Ga", 0.0, 0.5, 0.3739], ["Ga", 0.1667, 0.8333, 0.3739], ["Ga", 0.0, 0.0, 0.3739], ["Ga", 0.1667, 0.3333, 0.3739], ["Ga", 0.3333, 0.6667, 0.3739], ["Ga", 0.3333, 0.1667, 0.3739], ["Ga", 0.5, 0.5, 0.3739], ["Ga", 0.6667, 0.8333, 0.3739], ["Ga", 0.5, 0.0, 0.3739], ["Ga", 0.6667, 0.3333, 0.3739], ["Ga", 0.8333, 0.6667, 0.3739], ["Ga", 0.8333, 0.1667, 0.3739], ["N", 0.1667, 0.6667, 0.3603], ["N", 0.3333, 1.0, 0.3603], ["N", 0.1667, 0.1667, 0.3603], ["N", 0.3333, 0.5, 0.3603], ["N", 0.5, 0.8333, 0.3603], ["N", 0.5, 0.3333, 0.3603], ["N", 0.6667, 0.6667, 0.3603], ["N", 0.8333, 1.0, 0.3603], ["N", 0.6667, 0.1667, 0.3603], ["N", 0.8333, 0.5, 0.3603], ["N", 0.0, 0.8333, 0.3603], ["N", 1.0, 0.3333, 0.3603], ["H", 0.3333, 1.0, 0.3388], ["H", 0.1667, 0.1667, 0.3388], ["H", 0.3333, 0.5, 0.3388], ["H", 0.5, 0.8333, 0.3388], ["H", 0.6667, 0.6667, 0.3388], ["H", 0.6667, 0.1667, 0.3388], ["H", 0.8333, 0.5, 0.3388], ["H", 0.0, 0.8333, 0.3388], ["H", 1.0, 0.3333, 0.3388], ["Ga", 0.9979, 0.4969, 0.0014], ["Ga", 0.1633, 0.8294, 0.9983], ["Ga", 0.9978, 0.9986, 0.9995], ["Ga", 0.1613, 0.3303, 0.9991], ["Ga", 0.3288, 0.6637, 0.0005], ["Ga", 0.3296, 0.1657, 0.9996], ["Ga", 0.4991, 0.4977, 0.0018], ["Ga", 0.6634, 0.8332, 0.0005], ["Ga", 0.4971, 0.9968, 0.0007], ["Ga", 0.6628, 0.3296, 0.9993], ["Ga", 0.8353, 0.6661, 0.0], ["Ga", 0.8304, 0.1663, 0.9996], ["N", 0.1644, 0.6643, 0.0141], ["N", 0.33, 0.998, 0.0124], ["N", 0.1642, 0.167, 0.0136], ["N", 0.3302, 0.4962, 0.0131], ["N", 0.496, 0.8301, 0.0141], ["N", 0.4983, 0.3309, 0.0137], ["N", 0.6673, 0.6663, 0.0134], ["N", 0.8304, 0.9998, 0.013], ["N", 0.6636, 0.1645, 0.0137], ["N", 0.8291, 0.4966, 0.0133], ["N", 0.999, 0.8327, 0.0134], ["N", 0.9975, 0.33, 0.0138], ["Ga", 0.1666, 0.6669, 0.0549], ["Ga", 0.3324, 0.9995, 0.0542], ["Ga", 0.1664, 0.167, 0.0546], ["Ga", 0.3322, 0.4991, 0.0547], ["Ga", 0.4995, 0.8329, 0.0551], ["Ga", 0.4999, 0.3325, 0.0549], ["Ga", 0.6674, 0.667, 0.0548], ["Ga", 0.8334, 0.0004, 0.0545], ["Ga", 0.6665, 0.1666, 0.0548], ["Ga", 0.8323, 0.4994, 0.0547], ["Ga", 0.0003, 0.8335, 0.0545], ["Ga", 0.9999, 0.3326, 0.0549], ["N", 0.0, 0.5, 0.0685], ["N", 0.1667, 0.8333, 0.0685], ["N", 0.0, 0.0, 0.0685], ["N", 0.1667, 0.3333, 0.0685], ["N", 0.3333, 0.6667, 0.0685], ["N", 0.3333, 0.1667, 0.0685], ["N", 0.5, 0.5, 0.0685], ["N", 0.6667, 0.8333, 0.0685], ["N", 0.5, 0.0, 0.0685], ["N", 0.6667, 0.3333, 0.0685], ["N", 0.8333, 0.6667, 0.0685], ["N", 0.8333, 0.1667, 0.0685], ["Ga", 0.0, 0.5, 0.1099], ["Ga", 0.1667, 0.8333, 0.1099], ["Ga", 0.0, 0.0, 0.1099], ["Ga", 0.1667, 0.3333, 0.1099], ["Ga", 0.3333, 0.6667, 0.1099], ["Ga", 0.3333, 0.1667, 0.1099], ["Ga", 0.5, 0.5, 0.1099], ["Ga", 0.6667, 0.8333, 0.1099], ["Ga", 0.5, 0.0, 0.1099], ["Ga", 0.6667, 0.3333, 0.1099], ["Ga", 0.8333, 0.6667, 0.1099], ["Ga", 0.8333, 0.1667, 0.1099], ["N", 0.1667, 0.6667, 0.1235], ["N", 0.3333, 1.0, 0.1235], ["N", 0.1667, 0.1667, 0.1235], ["N", 0.3333, 0.5, 0.1235], ["N", 0.5, 0.8333, 0.1235], ["N", 0.5, 0.3333, 0.1235], ["N", 0.6667, 0.6667, 0.1235], ["N", 0.8333, 1.0, 0.1235], ["N", 0.6667, 0.1667, 0.1235], ["N", 0.8333, 0.5, 0.1235], ["N", 0.0, 0.8333, 0.1235], ["N", 1.0, 0.3333, 0.1235], ["Ga", 0.1667, 0.6667, 0.1649], ["Ga", 0.3333, 1.0, 0.1649], ["Ga", 0.1667, 0.1667, 0.1649], ["Ga", 0.3333, 0.5, 0.1649], ["Ga", 0.5, 0.8333, 0.1649], ["Ga", 0.5, 0.3333, 0.1649], ["Ga", 0.6667, 0.6667, 0.1649], ["Ga", 0.8333, 1.0, 0.1649], ["Ga", 0.6667, 0.1667, 0.1649], ["Ga", 0.8333, 0.5, 0.1649], ["Ga", 0.0, 0.8333, 0.1649], ["Ga", 1.0, 0.3333, 0.1649], ["N", 0.0, 0.5, 0.1784], ["N", 0.1667, 0.8333, 0.1784], ["N", 0.0, 0.0, 0.1784], ["N", 0.1667, 0.3333, 0.1784], ["N", 0.3333, 0.6667, 0.1784], ["N", 0.3333, 0.1667, 0.1784], ["N", 0.5, 0.5, 0.1784], ["N", 0.6667, 0.8333, 0.1784], ["N", 0.5, 0.0, 0.1784], ["N", 0.6667, 0.3333, 0.1784], ["N", 0.8333, 0.6667, 0.1784], ["N", 0.8333, 0.1667, 0.1784], ["Ga", 0.0, 0.5, 0.2198], ["Ga", 0.1667, 0.8333, 0.2198], ["Ga", 0.0, 0.0, 0.2198], ["Ga", 0.1667, 0.3333, 0.2198], ["Ga", 0.3333, 0.6667, 0.2198], ["Ga", 0.3333, 0.1667, 0.2198], ["Ga", 0.5, 0.5, 0.2198], ["Ga", 0.6667, 0.8333, 0.2198], ["Ga", 0.5, 0.0, 0.2198], ["Ga", 0.6667, 0.3333, 0.2198], ["Ga", 0.8333, 0.6667, 0.2198], ["Ga", 0.8333, 0.1667, 0.2198], ["N", 0.1667, 0.6667, 0.2334], ["N", 0.3333, 1.0, 0.2334], ["N", 0.1667, 0.1667, 0.2334], ["N", 0.3333, 0.5, 0.2334], ["N", 0.5, 0.8333, 0.2334], ["N", 0.5, 0.3333, 0.2334], ["N", 0.6667, 0.6667, 0.2334], ["N", 0.8333, 1.0, 0.2334], ["N", 0.6667, 0.1667, 0.2334], ["N", 0.8333, 0.5, 0.2334], ["N", 0.0, 0.8333, 0.2334], ["N", 1.0, 0.3333, 0.2334], ["H", 0.3333, 1.0, 0.255], ["H", 0.1667, 0.1667, 0.255], ["H", 0.3333, 0.5, 0.255], ["H", 0.5, 0.8333, 0.255], ["H", 0.6667, 0.6667, 0.255], ["H", 0.6667, 0.1667, 0.255], ["H", 0.8333, 0.5, 0.255], ["H", 0.0, 0.8333, 0.255], ["H", 1.0, 0.3333, 0.255], ["O", 0.0349, 0.5187, 0.6292], ["O", 0.5192, 0.0146, 0.6345], ["O", 0.6881, 0.6402, 0.742], ["Hf", 0.897, 0.1437, 0.8262], ["O", 0.8383, 0.0249, 0.861], ["Sc", 0.4752, 0.5319, 0.7595], ["O", 0.8338, 0.6602, 0.96], ["O", 0.6384, 0.5092, 0.9139], ["Hf", 0.6515, 0.1534, 0.9368], ["O", 0.7621, 0.4909, 0.8616], ["O", 0.6343, 0.3008, 0.9603], ["O", 0.5843, 0.5709, 0.8454], ["Hf", 0.4685, 0.8149, 0.9353], ["O", 0.0091, 0.0158, 0.9615], ["Hf", 0.324, 0.3497, 0.6578], ["O", 0.5431, 0.2353, 0.8195], ["Hf", 0.8244, 0.9999, 0.901], ["O", 0.5165, 0.4353, 0.7899], ["Sc", 0.092, 0.0166, 0.77], ["O", 0.4769, 0.3264, 0.6808], ["Sc", 0.2984, 0.6426, 0.7076], ["O", 0.8004, 0.2579, 0.9072], ["O", 0.9321, 0.4557, 0.6766], ["O", 0.662, 0.3265, 0.632], ["O", 0.1804, 0.8394, 0.6331], ["O", 0.3242, 0.1865, 0.9611], ["O", 0.8828, 0.3134, 0.8403], ["Sc", 0.4153, 0.795, 0.7638], ["O", 0.473, 0.4976, 0.632], ["O", 0.6479, 0.8156, 0.9616], ["O", 0.3164, 0.9872, 0.8553], ["O", 0.1874, 0.1695, 0.6816], ["O", 0.3649, 0.7042, 0.6322], ["Sc", 0.8259, 0.3386, 0.795], ["Hf", 0.3875, 0.0378, 0.8171], ["Hf", 0.3242, 0.9961, 0.8968], ["O", 0.2802, 0.7806, 0.736], ["O", 0.8153, 0.9579, 0.6865], ["O", 0.3247, 0.3314, 0.9177], ["Hf", 0.1529, 0.147, 0.9356], ["O", 0.1923, 0.7147, 0.6828], ["Sc", 0.5003, 0.6704, 0.6554], ["O", 0.9972, 0.1682, 0.9142], ["O", 0.9888, 0.2943, 0.7922], ["O", 0.1285, 0.4815, 0.7228], ["Sc", 0.6818, 0.0102, 0.6615], ["Sc", 0.1726, 0.0041, 0.6548], ["O", 0.7447, 0.0931, 0.8008], ["Hf", 0.6858, 0.8132, 0.7204], ["Sc", 0.977, 0.3387, 0.935], ["Sc", 0.0169, 0.6484, 0.6578], ["O", 0.1664, 0.0127, 0.9092], ["O", 0.8564, 0.6717, 0.6344], ["Hf", 0.6359, 0.1431, 0.7301], ["Hf", 0.0164, 0.1081, 0.71], ["O", 0.0135, 0.8381, 0.6792], ["O", 0.4425, 0.1134, 0.7363], ["Hf", 0.6319, 0.447, 0.8249], ["Sc", 0.4917, 0.3257, 0.9347], ["O", 0.494, 0.6601, 0.9182], ["Hf", 0.9857, 0.3363, 0.652], ["Sc", 0.3508, 0.8522, 0.6575], ["O", 0.3368, 0.8375, 0.9104], ["Sc", 0.6967, 0.6163, 0.8785], ["Sc", 0.1212, 0.4179, 0.7632], ["Sc", 0.5322, 0.1946, 0.6576], ["O", 0.1524, 0.3383, 0.9586], ["O", 0.8728, 0.9511, 0.7394], ["O", 0.3357, 0.6565, 0.9614], ["O", 0.9548, 0.4806, 0.7636], ["O", 0.0382, 0.8149, 0.7637], ["O", 0.799, 0.517, 0.8004], ["O", 0.5061, 0.8281, 0.6799], ["O", 0.9871, 0.4861, 0.9627], ["O", 0.656, 0.2475, 0.7685], ["Hf", 0.9235, 0.4322, 0.719], ["O", 0.5119, 0.9856, 0.9615], ["O", 0.641, 0.1319, 0.686], ["O", 0.6841, 0.8343, 0.6345], ["O", 0.4125, 0.9016, 0.7966], ["O", 0.3176, 0.5646, 0.773], ["O", 0.495, 0.1622, 0.9122], ["O", 0.994, 0.9778, 0.6333], ["O", 0.1577, 0.3344, 0.6333], ["O", 0.0096, 0.5144, 0.9073], ["O", 0.7088, 0.3698, 0.7176], ["O", 0.0814, 0.2101, 0.7468], ["Sc", 0.3405, 0.1656, 0.7099], ["O", 0.6734, 0.679, 0.685], ["Sc", 0.4799, 0.2534, 0.7703], ["Sc", 0.8594, 0.0961, 0.766], ["O", 0.8314, 0.1675, 0.6333], ["O", 0.9669, 0.0465, 0.7972], ["O", 0.6452, 0.9783, 0.9148], ["O", 0.3376, 0.0239, 0.6783], ["O", 0.9952, 0.2478, 0.6866], ["Sc", 0.1244, 0.8173, 0.7221], ["Hf", 0.6789, 0.6753, 0.9401], ["Hf", 0.8441, 0.818, 0.6581], ["O", 0.2881, 0.0951, 0.7889], ["O", 0.6296, 0.9585, 0.7426], ["O", 0.1492, 0.0236, 0.7265], ["O", 0.5064, 0.5, 0.9616], ["O", 0.3496, 0.5146, 0.6803], ["O", 0.8485, 0.2304, 0.7357], ["Sc", 0.871, 0.4033, 0.8768], ["O", 0.9466, 0.6305, 0.7212], ["O", 0.7872, 0.7995, 0.9051], ["Sc", 0.3423, 0.4927, 0.9395], ["O", 0.4825, 0.6909, 0.7322], ["Sc", 0.8801, 0.6247, 0.7626], ["Sc", 0.6207, 0.4801, 0.7086], ["Sc", 0.0046, 0.6436, 0.9405], ["O", 0.8222, 0.1895, 0.9606], ["O", 0.4445, 0.3649, 0.7356], ["O", 0.3316, 0.1811, 0.6329], ["O", 0.1454, 0.796, 0.9606]]}, "definitions": "The barrier for holes is the channel's valence edge less the insulator's, and that for electrons is the insulator's conduction edge less the channel's. By our own rule, the glass's valence edge passes over one filled level for every 20 anions, which in oxides usually puts it 0.2 to 0.7 eV under the highest, and with nitrogen can put it further. Its conduction edge passes over up to as many empty levels that are spread over fewer than ten atoms.", "notes_on_the_results": {"known_limit": "Against 12 measured cases on GaN and SiC, ten of this method's conduction edges were within about 0.8 eV, as often high as low. MgO's was about 3 eV too low, and that of an oxide of Al and Ti 1.5 eV too high. So a change in the barrier for electrons between insulators was no better than predicting none. "}, "run_times": ["r²SCAN and HSE06 on the channel's crystal (4 atoms): 11 s on 16 vCPUs (Intel Xeon).", "melt, quench and vibrations of the glass with PET-MAD, 6 runs (108 atoms): 1,511 to 1,806 s each on 4 vCPUs (AMD EPYC).", "r²SCAN relaxation of the glass in the DFT code, 6 runs (108 atoms): 99 to 429 s each on 16 vCPUs (AMD EPYC).", "levels of the glass in the DFT code, once with HSE06 and twice with dielectric-dependent PBE0, 6 runs (108 atoms): 391 to 631 s each on 16 vCPUs (AMD EPYC).", "melt and quench of the insulator on the channel with PET-MAD, 10 runs (285 atoms): 765 to 2,555 s each on 16 vCPUs (AMD EPYC, Intel Xeon).", "r²SCAN relaxation of the stack in the DFT code, 10 runs (375 atoms): 381 to 980 s each on 16 vCPUs (AMD EPYC, Intel Xeon)."]}